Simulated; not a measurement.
{"formula": "RbHTe", "space_group": "Amm2", "property": "electric field gradients and quadrupole couplings", "method": {"name": "r²SCAN+rVV10", "program": "dft", "known_error": "In our tests on 74 crystals, 83 quadrupole couplings of various elements lay typically 10% from the measured ones, and within 25% four times in five, though small ones can be far off."}, "notes": ["The gradients are for atoms at rest. Vzz is the tensor's principal value of largest size. A coupling is the size of eQVzz/h, for the isotope's tabulated quadrupole moment Q (Stone, IAEA, INDC(NDS)-0833, 2021). A site's number counts its element's sites in the structure's order.", "Spin–orbit coupling is left out, which can move the gradients at and beside Te. In our tests it moved some heavy elements' by next to nothing, and Bi's in Bi₂Se₃ by over half.", "Our tests had no ²H.", "The remaining notes are on the crystal's structure and ground state.", "Without spin–orbit coupling, a narrow gap in r²SCAN+rVV10 of a compound of Sb, Te, Hg or Tl can be too wide as well as too narrow.", "With spin–orbit coupling a gap in r²SCAN+rVV10 is usually too narrow, so it needn't be nearer the real one than the gap without."], "caution": "Some of these results are doubtful; see the notes after them.", "structure": {"cell": {"a": 6.424, "b": 5.845, "c": 10.003}, "sites": [["Rb", "2a", 0, 0, 0], ["Rb", "2b", 0.5, 0, 0.3294], ["H", "4d", 0, 0.0644, 0.3034], ["Te", "4c", 0.2807, 0, 0.6645]], "relaxed_in": "r²SCAN+rVV10", "starting_structure": "a calculated one from the Alexandria database"}, "values": {"sites": {"Rb1": {"Vzz_1e21_V_per_m2": 0.48, "asymmetry": 0.86, "Vzz_axis": "along a", "isotope": "87Rb", "quadrupole_coupling_size_MHz": 1.56, "highest_NQR_line_MHz": 0.87}, "Rb2": {"Vzz_1e21_V_per_m2": 1.03, "asymmetry": 0.29, "Vzz_axis": "along a (towards a neighbouring H)", "isotope": "87Rb", "quadrupole_coupling_size_MHz": 3.33, "highest_NQR_line_MHz": 1.69}, "H": {"Vzz_1e21_V_per_m2": 3.04, "asymmetry": 0.01, "isotope": "2H", "quadrupole_coupling_size_MHz": 0.21, "highest_NQR_line_MHz": 0.158}, "Te": {"Vzz_1e21_V_per_m2": 86.8, "asymmetry": 0.0}}}, "ground_state": {"method": "r²SCAN+rVV10", "program": "dft", "energy_above_hull_meV_per_atom": 10, "magnetic_order": "none"}, "notes_on_the_results": {"notes": ["Where the asymmetry is near 1, Vzz's sign and axis say little.", "The remaining notes are on the crystal's structure and ground state.", "Learned potentials relaxed some other structures of this formula and put them higher, and DFT didn't calculate them, so one may still be lower."]}, "run_times": {"this_property": ["r²SCAN+rVV10 single point with electric field gradients (6 atoms, 192 k-points): 18 s on 4 vCPUs (Intel Xeon)."]}}